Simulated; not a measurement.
{"formula": "Ca3LaPt8", "space_group": "R3m", "property": "optical response and colour of a metal", "method": {"name": "r²SCAN", "program": "dft", "known_error": "In our tests on 21 metals, its reflectance near 633 nm missed the measured one by 4 percentage points in the median, but by 19 to 28 in copper, TiN and AuAl₂, and in an earlier test by 38 in VN."}, "notes": ["The spectrum is that of independent particles, without local fields or spin–orbit coupling. The free electrons' damping isn't calculated, but taken as 0.1 eV. The transitions between bands are smeared by 0.1 eV, and their lifetimes, which would smooth peaks and dips, are left out.", "A reflectance is a flat surface's at normal incidence, and the colour is that of its mirror reflection in daylight. They and ε are means over polarisations. The film is free-standing and has that mean ε, and the sunlight is AM1.5G. The sphere is far smaller than the wavelength, and a value for a range is a mean over photon energy.", "r²SCAN misplaces the f levels of La, so the transitions from or to them are unreliable.", "The lowest plasmon is taken as the first energy at which ε₁ rises through zero with an ε₂ under 2, or under 5 if that zero is sharp."], "values": {"unscreened_plasma_energy_of_free_electrons_eV": 4.18, "polarisation_of_plasmon_and_onset": "none, as they are those of the mean ε", "lowest_plasmon_eV": null, "interband_onset_eV": null, "reflectance_percent": {"450 nm": 51, "550 nm": 58, "633 nm": 57, "650 nm": 58}, "permittivity_at_633_nm": {"ε1": -3.6, "ε2": 20}, "interband_ε2": {"0.5 eV": 38, "0.75 eV": 35, "1 eV": 31, "1.25 eV": 27, "1.5 eV": 31, "2 eV": 20, "3 eV": 12, "5 eV": 6.3}, "plasmonic_quality_−ε1/ε2_at_633_nm": 0.18, "colour_CIELAB": {"L*": 80, "a*": 0, "b*": 6, "C*": 6}, "sunlight_absorbed_by_an_opaque_piece_percent": 39, "daylight_through_a_10_nm_film_percent": 26, "width_of_hyperbolic_range_eV": 0.0, "absorption_of_a_small_sphere_in_water_um2_per_um3": {"400 to 700 nm": 18, "700 to 1350 nm": 5.0}, "mean_interband_ε2_from_800_to_2500_nm": 32}, "structure": {"cell": {"a": 5.443, "c": 26.678}, "sites": [["Ca", "3a", 0, 0, 0], ["Ca", "3a", 0, 0, 0.1229], ["Ca", "3a", 0, 0, 0.4937], ["La", "3a", 0, 0, 0.6207], ["Pt", "3a", 0, 0, 0.3095], ["Pt", "3a", 0, 0, 0.8089], ["Pt", "9b", 0.1663, 0.8337, 0.3929], ["Pt", "9b", 0.1664, 0.8336, 0.8918]], "relaxed_in": "r²SCAN", "starting_structure": "a guess, made by putting other elements into another crystal's structure, and relaxing or resizing it with learned potentials"}, "ground_state": {"method": "r²SCAN", "program": "dft", "energy_above_hull_meV_per_atom": 3, "magnetic_order": "none"}, "notes_on_the_results": {"notes": ["The mean ε₁ first rises through zero at 1.27 eV, but with an ε₂ of 28 that is too damped to count as a plasmon. The mean ε has no plasmon up to 24 eV.", "The mean ε₂ of the transitions between bands is already over 1 at 0.3 eV, the lowest energy that is looked at, so no onset is given.", "The absorption of a small sphere of it in water has no strong, clear peak between 0.5 and 5 eV, but rises to 74 μm² per μm³ by 5 eV. The sphere's plasmon needs ε₁ near −3.5 and a small ε₂.", "From 5.91 eV to 6.03 eV, ε₁ is negative for one polarisation and positive for another. But to count as hyperbolic it has to be larger in size than ε₂ in both, and no such range is 0.05 eV wide. Within that stretch it comes nearest at 5.96 eV, where ε is −0.07 + 5.1i across c and 0.07 + 4.9i along c."]}, "run_times": {"this_property": ["r²SCAN single point with independent-particle optics (12 atoms, 256 k-points, 228 bands, k·p interpolation between the k-points): 3.2 min on 4 vCPUs (AMD EPYC)."]}}